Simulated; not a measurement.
{"formula": "Be", "space_group": "P6_3/mmc", "property": "the optical frequencies, with the atoms that move in each", "method": {"name": "lattice dynamics at Γ, starting from the crystal as relaxed in revTPSS", "program": "VASP 6.6.1", "run_in": "revTPSS", "as_run": ["VASP calculated the vibrations at Γ from displacements in revTPSS, for the relaxed crystal."], "in_general": "The harmonic frequencies at the zone centre of the primitive cell are calculated in the ground state's own method and magnetic order, for a metal or an insulator. They leave out the longitudinal shift, anharmonicity and the rest of the zone, so they can't show that a crystal is stable. Against 15 or more crystals' measurements, r²SCAN's and HSE06's highest frequency was typically 2 or 3% off, more if soft. Our DFT code gives the force constants, or VASP the forces on displaced atoms, from which our own scripts take them. The scripts impose the crystal's symmetry and the acoustic sum rule, and find the modes."}, "notes": ["VASP calculated the vibrations at Γ from displacements in revTPSS, for the relaxed crystal."], "values": {"lowest_optical_vibration_at_Γ_in_cm⁻¹": 471, "highest_vibration_at_Γ_without_the_longitudinal_shift_in_cm⁻¹": 712}, "structure": {"cell": {"a": 2.262, "c": 3.558}, "sites": [["Be", "2c", "1/3", "2/3", 0.25]], "relaxed_in": "revTPSS", "starting_structure": "a measured one from the Crystallography Open Database"}, "notes_on_the_results": {"notes": ["Optical vibrations at Γ in cm⁻¹: 471 (×2), 712.", "The root mean square of all the frequencies at Γ, with the three acoustic ones as zero, is 398 cm⁻¹."]}, "run_times": {"this_calculation": ["VASP, revTPSS forces in one displaced cell for Γ phonons, 2 runs (2 atoms, 15,138 k-points): 16 to 69 s each on 16 vCPUs (Intel Xeon)."]}}